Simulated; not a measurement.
{"formula": "CrCu3Au12", "space_group": "P4/mmm", "property": "electric field gradients and quadrupole couplings", "method": {"name": "r²SCAN", "program": "dft", "known_error": "These runs use the DFT code's usual PAW data, as the ground state did."}, "notes": ["The gradients are for atoms at rest. Vzz is the tensor's principal value of largest size. A coupling is the size of eQVzz/h, for the isotope's tabulated quadrupole moment Q (Stone, IAEA, INDC(NDS)-0833, 2021). A site's number counts its element's sites in the structure's order.", "Spin–orbit coupling is left out, which can move the gradients at and beside Au. In our tests it moved some heavy elements' by next to nothing, and Bi's in Bi₂Se₃ by over half.", "The gradients are those of the magnetic state, whose order, uneven filling of the orbitals or slight distortion can give a site a gradient or an asymmetry that the structure's symmetry forbids. Where it makes a site's atoms differ, the largest is given. An NQR line leaves out the hyperfine field of that order, which would split it.", "The remaining notes are on the crystal's structure and ground state.", "r²SCAN puts the magnetic metals Cr, Fe and Co too low in energy beside many of their compounds, so one that has been made can seem unstable, most of all where that element is among its competing phases.", "r²SCAN can give a metal moments that are too large, or that the real one lacks, and can choose the wrong order."], "caution": "Some of these results are doubtful; see the notes after them.", "values": {"sites": {"Cr": {"Vzz_1e21_V_per_m2": null}, "Cu1": {"Vzz_1e21_V_per_m2": null}, "Cu2": {"Vzz_1e21_V_per_m2": null}, "Au1": {"Vzz_1e21_V_per_m2": -4.29, "asymmetry": 0.0, "Vzz_axis": "along c", "isotope": "197Au", "quadrupole_coupling_size_MHz": 56.8, "highest_NQR_line_MHz": 28.4}, "Au2": {"Vzz_1e21_V_per_m2": -5.24, "asymmetry": 0.0, "Vzz_axis": "along c", "isotope": "197Au", "quadrupole_coupling_size_MHz": 69.2, "highest_NQR_line_MHz": 34.6}, "Au3": {"Vzz_1e21_V_per_m2": -4.68, "asymmetry": 0.0, "Vzz_axis": "along c", "isotope": "197Au", "quadrupole_coupling_size_MHz": 61.9, "highest_NQR_line_MHz": 30.9}, "Au4": {"Vzz_1e21_V_per_m2": -4.06, "asymmetry": 0.06, "Vzz_axis": "at right angles to c", "isotope": "197Au", "quadrupole_coupling_size_MHz": 53.7, "highest_NQR_line_MHz": 26.8}, "Au5": {"Vzz_1e21_V_per_m2": -5.59, "asymmetry": 0.07, "Vzz_axis": "at right angles to c", "isotope": "197Au", "quadrupole_coupling_size_MHz": 73.9, "highest_NQR_line_MHz": 37.0}}}, "structure": {"cell": {"a": 4.041, "c": 16.022}, "sites": [["Cr", "1a", 0, 0, 0], ["Cu", "1b", 0, 0, 0.5], ["Cu", "2g", 0, 0, 0.2533], ["Au", "1c", 0.5, 0.5, 0], ["Au", "1d", 0.5, 0.5, 0.5], ["Au", "2h", 0.5, 0.5, 0.2526], ["Au", "4i", 0, 0.5, 0.1286], ["Au", "4i", 0, 0.5, 0.3764]], "relaxed_in": "r²SCAN", "starting_structure": "a calculated one from the Alexandria database"}, "ground_state": {"method": "r²SCAN", "program": "dft", "energy_above_hull_meV_per_atom": 23, "magnetic_order": "ferromagnetic", "kind_of_order_is_decided_in_this_method": false}, "notes_on_the_results": {"notes": ["In 10²¹ V/m², Vzz comes out as −0.1 (asymmetry 0.00) at Cr, +0.01 (asymmetry 0.00) at Cu1 and +0.08 (asymmetry 0.00) at Cu2. That isn't given as a value, since it changes much with the k-points.", "At Au3, a coarser mesh of k-points changes the gradient by 7%.", "At Au4, a coarser mesh of k-points changes the gradient by 12%.", "At Au5, a coarser mesh of k-points changes the gradient by 12%.", "By Löwdin's projections in the DFT code, Au2's d orbitals hold 9.76 electrons, and dxy + dx²−y² − (dxz + dyz)/2 − dz² is +0.02, with z along the axis of Vzz; Au3's d orbitals hold 9.76 electrons, and dxy + dx²−y² − (dxz + dyz)/2 − dz² is +0.01, with z along the axis of Vzz; Au5's d orbitals hold 9.76 electrons, and dxy + dx²−y² − (dxz + dyz)/2 − dz² is +0.02, with z along the axis of Vzz. These counts move charge from anions to cations, so they compare only between sites with like neighbours, and to about 0.03 electron. A positive imbalance makes Vzz more positive, but uneven p orbitals, which aren't counted, often outweigh it.", "The gradient at Au1, Au2, Au3, Au4 and Au5 is less sure than the known error says. Those of linear gold(I) were 11 to 38% too small, and those of square-planar gold(III) up to 1.9 mm/s off, most of all where the measured one is near zero.", "The remaining notes are on the crystal's structure and ground state.", "The magnetic order is undecided, since the lowest states are too close to rank with confidence."]}, "run_times": {"this_property": ["r²SCAN single point with electric field gradients (16 atoms, 726 k-points, spin-polarised): 40 s on 16 vCPUs (AMD EPYC).", "r²SCAN single point with electric field gradients on a coarser k-mesh as a check (16 atoms, 324 k-points, spin-polarised): 2.5 min on 4 vCPUs (Intel Xeon).", "r²SCAN single point (16 atoms, 1,152 k-points, spin-polarised): 3.7 min on 16 vCPUs (Intel Xeon).", "Together these used 80 vCPU-minutes."]}}